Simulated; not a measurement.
{"material": "amorphous SiO₂/largely crystalline HfO₂ with an oxide layer of 75% B and 25% P", "family": "dipole layers between amorphous silica and largely crystalline hafnia", "design": {"dopant": "P", "codopant": "B", "share": 75}, "added_cations_1e14_per_cm2": {"B": 5.44, "P": 1.81}, "method": "Learned potentials made this structure. NEP89 quenched the two films, and PET-MAD relaxed them, and then, with every mass set to 25 u, melted the middle of the stack at 5000 K, held it at 3200 K for 4.5 ps, cooled it to 1400 K in 9 ps and then to 100 K, and relaxed it. r²SCAN at 500 eV (PAW, Γ point, dipole correction) then relaxed it for up to 12 steps, towards 0.12 eV/Å. Atoms tagged 0 stayed where the potentials put them, and those tagged 2 moved as one body. The undoped stacks' and crystalline oxides' values were calculated beforehand in the DFT code, with the same PAW files. A threshold shift is the vacuum step of a blank, which is the same stack with a layer of HfO₂, less this stack's. In trials with P alone, no chain of bonds joined the silica to the hafnia in 3 of 16 cells. The shift of such a cell is that of two separate faces with the oxide between them, and not of a bonded gate stack.", "check_against_measurements": "This method missed its check: for six elements, differences between mean shifts were 0.32 V off, where 0.25 was allowed and predicting no change gives 0.44. That supports a large change's direction, and not its size. The other quantities are unchecked. No measured shift was compared for B. No measured shift was compared for P.", "limits": "There is no silicon channel, gate metal or fixed charge, and the layer was put at the interface by hand. The potentials have no explicit long-range electrostatics. PET-MAD's energies favour large dipoles more than r²SCAN's do, so it probably exaggerates differences between layers. The slab's free faces can set its gap. The melt's height is fixed by an assumed volume for each oxide, which the added thickness mostly repeats.", "note": "This is one small glass. Its step scatters from glass to glass by 0.6 to 1.2 V, depending on the layer, so only the mean of many is a prediction. A state's shares are as the DFT code divides it among the atoms, and another division would give other shares.", "zero_of_the_shifts": "The blank only adds HfO₂ to HfO₂, which should shift nothing, yet its vacuum step lies 0.26 ± 0.05 V from that of the stack with no layer, for an unknown cause. So the zero of these shifts is unsure by about that much, and those from the blank were mostly more negative than the measured ones.", "threshold_shift_of_all_cells_V": {"mean": -0.31, "standard_error": 0.099, "cells": 124, "mean_from_the_stack_with_no_layer": -0.061}, "r2SCAN": {"vacuum_step_hafnia_less_silica_eV": 0.135, "slab_gap_eV": 4.118, "highest_filled_state_shares": {"O": 0.95, "Si": 0.0, "Hf": 0.05, "P": 0.0, "B": 0.0}, "lowest_empty_state_shares": {"O": 0.71, "Si": 0.28, "Hf": 0.01, "P": 0.0, "B": 0.01}, "threshold_shift_V": -1.837, "largest_force_left_eV_per_angstrom": 0.056, "dopants": {"B": {"effective_coordination_number": 2.88, "oxygen_bond_angstrom": 1.369, "share_of_its_oxygens_on_Si": 0.19, "share_of_its_oxygens_on_Hf": 0.62}, "P": {"effective_coordination_number": 3.99, "oxygen_bond_angstrom": 1.544, "share_of_its_oxygens_on_Si": 0.25, "share_of_its_oxygens_on_Hf": 0.5}}, "Si_O_Si_bridges": 45, "oxygens_on_one_Si": 6, "O_O_bonds": 0}, "structure_from_the_learned_potentials": {"cell_angstrom": [10.5, 10.5, 29.0], "elements": "O O O O O Si Si Si Si O Si Si O O O O O O O O Si Si O O Si Si O O O O Si O O Si Si O O Si O O Si Si Si Si O Si O O O O O O Si Si O O O Si O O O O O Si O O O O O Si O O Hf O Hf Hf Hf Hf O O O O O O O O O O O Hf O O O O O O O O O O O O O O Hf Hf Hf O O O O O Hf Hf Hf O O O O O Hf Hf Hf Hf Hf Hf O Hf O Hf Hf O O O O O Hf Hf O O Hf O O O O P O B B O P O O B O B O O O O B O O B O O", "tags": "0110100111100100111001010110001111000011111110111000011100000000001110012211112111212112212221211212122112122121212112121221222211221111212221121111111111111111111111", "positions_angstrom": [[1.5, 6.109, 8.623], [3.482, 9.732, 17.783], [1.242, 0.027, 11.333], [9.453, 1.032, 5.296], [9.384, 4.651, 11.878], [4.208, 8.184, 6.301], [9.647, 2.476, 6.091], [8.601, 5.86, 11.066], [1.906, 9.138, 10.763], [5.142, 0.427, 11.1], [7.274, 3.876, 9.519], [3.072, 6.487, 8.49], [7.533, 4.379, 7.992], [8.634, 3.111, 9.984], [8.498, 3.562, 5.678], [2.8, 2.696, 7.615], [3.31, 9.382, 9.995], [0.677, 2.925, 10.756], [5.128, 7.26, 12.144], [9.347, 2.106, 7.654], [7.524, 4.675, 6.406], [9.667, 3.178, 11.24], [7.769, 8.031, 7.735], [2.58, 1.658, 9.987], [6.704, 9.218, 7.765], [0.253, 7.089, 8.984], [7.961, 6.988, 12.025], [3.265, 4.152, 5.531], [8.193, 6.123, 6.021], [9.105, 8.671, 5.495], [1.595, 1.655, 11.246], [4.781, 2.617, 12.417], [8.952, 0.447, 9.871], [5.7, 1.958, 11.262], [9.963, 10.041, 5.807], [0.976, 9.902, 5.288], [5.645, 8.907, 6.58], [2.952, 1.328, 8.48], [7.184, 1.639, 11.756], [2.243, 2.123, 12.644], [6.58, 7.03, 12.895], [3.584, 6.943, 11.674], [8.488, 0.741, 11.434], [3.584, 2.419, 13.516], [9.652, 6.452, 9.988], [2.338, 2.895, 6.058], [3.439, 8.717, 15.304], [3.575, 6.529, 10.095], [7.261, 5.247, 10.38], [3.351, 7.867, 7.654], [0.69, 3.065, 5.926], [9.98, 10.101, 7.43], [4.397, 5.188, 6.169], [4.731, 10.098, 9.781], [5.882, 9.13, 9.194], [3.476, 3.916, 14.284], [5.934, 4.643, 5.966], [2.359, 10.478, 5.903], [3.961, 5.355, 7.737], [3.424, 9.337, 5.481], [2.252, 0.192, 7.535], [2.692, 1.472, 5.308], [4.458, 0.77, 8.743], [8.807, 7.499, 6.628], [10.143, 7.243, 7.491], [4.354, 6.725, 5.554], [0.853, 8.408, 9.751], [5.97, 2.963, 9.96], [9.555, 1.779, 12.119], [9.003, 0.622, 8.211], [7.481, 0.161, 7.781], [2.441, 8.097, 11.914], [3.995, 5.006, 23.283], [5.145, 3.255, 23.708], [5.447, 6.877, 18.376], [5.424, 10.098, 18.488], [7.987, 5.012, 19.576], [7.317, 8.842, 16.086], [10.395, 3.265, 23.712], [4.642, 8.478, 19.453], [9.205, 6.57, 19.334], [1.937, 10.367, 20.051], [2.703, 3.263, 23.659], [6.781, 3.321, 20.129], [5.466, 5.006, 21.894], [9.042, 3.432, 18.692], [6.731, 6.759, 20.082], [5.464, 8.508, 21.892], [10.392, 10.264, 23.707], [2.189, 5.064, 19.18], [7.95, 10.262, 23.657], [7.992, 8.512, 21.7], [5.466, 1.51, 21.889], [4.675, 1.316, 19.186], [2.7, 10.26, 23.654], [6.95, 8.438, 18.101], [3.923, 6.312, 15.058], [2.744, 1.515, 21.7], [0.812, 10.343, 16.101], [2.742, 8.514, 21.695], [9.084, 9.492, 16.998], [5.142, 10.258, 23.704], [5.14, 6.756, 23.707], [8.176, 7.103, 15.757], [5.509, 3.112, 18.551], [1.33, 10.265, 22.182], [2.523, 8.56, 19.38], [7.993, 5.011, 21.702], [10.391, 6.761, 23.708], [8.519, 4.976, 14.754], [7.948, 6.765, 23.658], [5.348, 7.655, 16.363], [6.584, 3.259, 22.182], [8.649, 1.052, 19.743], [1.334, 3.265, 22.184], [6.435, 5.052, 18.197], [5.561, 2.734, 16.636], [7.995, 1.514, 21.701], [9.454, 9.848, 20.036], [7.952, 3.262, 23.659], [2.602, 1.722, 19.36], [3.993, 8.508, 23.28], [9.243, 8.511, 23.285], [8.321, 8.285, 19.651], [6.58, 6.758, 22.183], [9.246, 5.011, 23.286], [2.699, 6.763, 23.65], [3.998, 1.508, 23.283], [1.401, 3.259, 20.0], [6.969, 1.852, 15.666], [6.581, 10.26, 22.182], [0.214, 8.514, 21.895], [6.934, 10.324, 19.98], [6.088, 10.466, 16.591], [0.785, 8.93, 18.13], [8.628, 2.733, 16.351], [9.247, 1.514, 23.286], [2.817, 0.146, 16.118], [0.216, 1.517, 21.896], [2.744, 5.008, 21.698], [1.329, 6.762, 22.179], [10.168, 5.947, 16.134], [1.479, 5.002, 17.304], [0.214, 5.012, 21.893], [3.728, 3.72, 19.082], [3.001, 5.382, 14.266], [3.714, 1.293, 14.64], [4.187, 7.675, 15.586], [0.904, 5.422, 16.18], [1.57, 6.825, 20.04], [10.498, 10.037, 17.396], [1.589, 5.431, 14.876], [3.013, 5.786, 12.758], [7.284, 4.626, 14.26], [10.241, 0.84, 18.197], [8.943, 6.016, 15.527], [8.204, 9.853, 12.252], [6.899, 3.328, 14.294], [3.558, 6.412, 18.433], [2.477, 1.609, 17.422], [8.511, 2.674, 17.68], [6.463, 5.641, 13.713], [7.547, 1.696, 18.11], [7.595, 9.652, 13.462], [7.675, 10.452, 14.564], [6.857, 8.458, 13.76]]}, "structure_after_r2SCAN": {"cell_angstrom": [10.5, 10.5, 29.0], "elements": "O O O O O Si Si Si Si O Si Si O O O O O O O O Si Si O O Si Si O O O O Si O O Si Si O O Si O O Si Si Si Si O Si O O O O O O Si Si O O O Si O O O O O Si O O O O O Si O O Hf O Hf Hf Hf Hf O O O O O O O O O O O Hf O O O O O O O O O O O O O O Hf Hf Hf O O O O O Hf Hf Hf O O O O O Hf Hf Hf Hf Hf Hf O Hf O Hf Hf O O O O O Hf Hf O O Hf O O O O P O B B O P O O B O B O O O O B O O B O O", "tags": "0110100111100100111001010110001111000011111110111000011100000000001110012211112111212112212221211212122112122121212112121221222211221111212221121111111111111111111111", "positions_angstrom": [[1.5, 6.109, 8.623], [3.757, 9.761, 17.428], [1.242, 0.029, 11.348], [9.453, 1.032, 5.296], [9.408, 4.69, 11.847], [4.208, 8.184, 6.301], [9.647, 2.476, 6.091], [8.61, 5.866, 11.017], [1.895, 9.14, 10.767], [5.128, 0.426, 11.09], [7.309, 3.862, 9.504], [3.072, 6.487, 8.49], [7.533, 4.379, 7.992], [8.681, 3.13, 9.977], [8.498, 3.562, 5.678], [2.8, 2.696, 7.615], [3.295, 9.385, 9.987], [0.712, 2.947, 10.791], [5.158, 7.366, 12.033], [9.347, 2.106, 7.654], [7.524, 4.675, 6.406], [9.699, 3.211, 11.246], [7.769, 8.031, 7.735], [2.555, 1.64, 9.971], [6.704, 9.218, 7.765], [0.261, 7.096, 8.976], [7.985, 7.055, 11.895], [3.265, 4.152, 5.531], [8.193, 6.123, 6.021], [9.105, 8.671, 5.495], [1.613, 1.657, 11.262], [4.805, 2.734, 12.214], [9.05, 0.483, 9.831], [5.733, 1.947, 11.168], [9.963, 10.041, 5.807], [0.976, 9.902, 5.288], [5.645, 8.907, 6.58], [2.952, 1.328, 8.48], [7.202, 1.586, 11.669], [2.308, 2.124, 12.629], [6.609, 7.099, 12.763], [3.626, 6.978, 11.614], [8.548, 0.762, 11.368], [3.71, 2.458, 13.389], [9.653, 6.425, 9.927], [2.338, 2.895, 6.058], [3.621, 8.704, 14.986], [3.611, 6.552, 10.049], [7.26, 5.224, 10.372], [3.351, 7.867, 7.654], [0.69, 3.065, 5.926], [9.98, 10.101, 7.43], [4.397, 5.188, 6.169], [4.72, 10.09, 9.78], [5.874, 9.126, 9.184], [3.572, 3.913, 14.202], [5.934, 4.643, 5.966], [2.359, 10.478, 5.903], [3.961, 5.355, 7.737], [3.424, 9.337, 5.481], [2.252, 0.192, 7.535], [2.692, 1.472, 5.308], [4.458, 0.77, 8.743], [8.807, 7.499, 6.628], [10.143, 7.243, 7.491], [4.354, 6.725, 5.554], [0.842, 8.418, 9.746], [6.028, 2.905, 9.845], [9.555, 1.811, 12.114], [9.003, 0.622, 8.211], [7.481, 0.161, 7.781], [2.439, 8.076, 11.887], [4.321, 5.1, 22.906], [5.471, 3.349, 23.33], [5.709, 6.938, 18.058], [5.673, 10.169, 18.174], [8.299, 5.108, 19.197], [7.533, 8.913, 15.803], [10.721, 3.359, 23.334], [4.907, 8.548, 19.13], [9.494, 6.68, 18.959], [2.231, 10.457, 19.677], [3.029, 3.357, 23.281], [7.125, 3.385, 19.747], [5.791, 5.1, 21.517], [9.334, 3.532, 18.261], [7.044, 6.843, 19.712], [5.79, 8.602, 21.514], [10.717, 10.358, 23.329], [2.47, 5.149, 18.884], [8.275, 10.356, 23.28], [8.317, 8.606, 21.323], [5.792, 1.604, 21.512], [4.958, 1.405, 18.823], [3.026, 10.354, 23.277], [7.182, 8.513, 17.771], [4.049, 6.292, 14.922], [3.07, 1.609, 21.322], [1.007, 10.403, 15.7], [3.068, 8.608, 21.317], [9.32, 9.533, 16.688], [5.468, 10.353, 23.327], [5.466, 6.851, 23.329], [8.384, 7.196, 15.393], [5.792, 3.214, 18.207], [1.656, 10.359, 21.804], [2.801, 8.643, 19.032], [8.319, 5.105, 21.325], [10.717, 6.855, 23.33], [8.593, 5.021, 14.491], [8.274, 6.859, 23.28], [5.555, 7.697, 16.059], [6.909, 3.353, 21.805], [8.911, 1.168, 19.349], [1.659, 3.359, 21.806], [6.721, 5.134, 17.845], [5.788, 2.838, 16.301], [8.321, 1.608, 21.324], [9.734, 9.98, 19.669], [8.278, 3.356, 23.282], [2.9, 1.814, 19.008], [4.318, 8.602, 22.903], [9.569, 8.606, 22.908], [8.624, 8.397, 19.278], [6.905, 6.852, 21.805], [9.572, 5.105, 22.909], [3.024, 6.858, 23.273], [4.324, 1.602, 22.905], [1.682, 3.338, 19.639], [7.189, 1.902, 15.393], [6.907, 10.354, 21.804], [0.54, 8.608, 21.518], [7.228, 10.429, 19.593], [6.304, 10.546, 16.283], [1.055, 9.04, 17.756], [8.914, 2.798, 15.916], [9.572, 1.608, 22.909], [3.018, 0.146, 15.808], [0.542, 1.611, 21.518], [3.07, 5.102, 21.32], [1.654, 6.856, 21.802], [10.255, 5.895, 15.908], [1.659, 5.082, 17.052], [0.54, 5.107, 21.516], [4.007, 3.793, 18.732], [3.12, 5.38, 14.134], [4.014, 1.278, 14.404], [4.369, 7.686, 15.336], [1.017, 5.452, 15.954], [1.843, 6.924, 19.678], [10.733, 10.117, 17.025], [1.681, 5.478, 14.646], [3.153, 5.742, 12.619], [7.356, 4.665, 14.017], [10.464, 0.937, 17.783], [9.074, 6.048, 15.24], [8.313, 9.808, 12.04], [7.01, 3.364, 13.969], [3.832, 6.472, 18.099], [2.716, 1.626, 17.076], [8.815, 2.773, 17.248], [6.496, 5.693, 13.541], [7.816, 1.808, 17.673], [7.707, 9.666, 13.25], [7.898, 10.498, 14.298], [6.894, 8.549, 13.575]]}, "run_times": ["melt and quench of 2 cells with the learned potential PET-MAD, 64 runs (166 atoms): 1,981 to 5,864 s each on 4 vCPUs (AMD EPYC, Intel Xeon).", "r²SCAN relaxation, 127 runs (166 atoms): 99 to 917 s each on 16 vCPUs (AMD EPYC, Intel Xeon).", "HSE06 single point, 4 runs (166 atoms): 399 to 1,049 s each on 16 vCPUs (AMD EPYC, Intel Xeon)."]}